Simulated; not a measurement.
{"step": "CoCl* → Co* + Cl*", "covered_by": "Si*, 18 in the cell, or 15.4 a nm²", "face": "CoSi(100)", "about": "Part of a network of reactions for the thermal atomic layer deposition of CoSi on itself. The slab was cut from the crystal at rev-vdW-DF2's lattice (a = 4.419 Å), and is 7.5 Å thick, with its lowest 50% of atoms held and Co and Si outermost. In rev-vdW-DF2 it had the lowest surface energy, by only 1 to 3%, of 29 endings of 6 low-index faces that aren't polar, each in its smallest cell, at chemical potentials midway between those of the film's equilibria with its two neighbouring solids. In rev-vdW-DF2's tests of this slab with Cl, CO and an adatom, a finer k-mesh than the energies' moved an energy of adsorption by up to 0.008 eV (0.5%), a wider cell (where the site was the same) by 0.005 eV (0.3%), and more held layers by 0.01 eV (0.7%), where the percentages are of those energies' mean size. The clean slab has no moment in rev-vdW-DF2, but r²SCAN+rVV10 has a magnetic state that is 20 meV an atom lower, which isn't used.", "method": "Plane-wave PAW DFT in our DFT code. rev-vdW-DF2 made the structures and vibrations, from starts that learned potentials proposed, and r²SCAN+rVV10, optB88-vdW and RPBE are single points on those structures. optB88-vdW is close kin to rev-vdW-DF2, so their agreement shows little. RPBE has no dispersion, so it binds large fragments too weakly, to the slab and to each other. A star marks what is adsorbed. Energies are electronic, with no zero-point energy unless they say so. PET-MAD ran with D3 dispersion. The slab is Co48Si48, with its lowest 48 atoms held, in a cell of 1.17 nm² by 25 Å, with a dipole correction. Its k-mesh is 2×2 shifted for structures and 3×3 for energies, which are extrapolated from a Gaussian smearing of 0.2 eV. Each energy had a search for lower electronic states. rev-vdW-DF2's also tested for a magnet, and the other methods have spin only where it found one. In a bond or a structure the slab's atoms are marked (s) and the layer's (l), and z is from the slab's highest atom under the layer alone. Atoms count as bonded within 1.22 times the sum of their covalent radii plus 0.1 Å, and hollows of different stacking aren't told apart. Wavenumbers are with the slab held still, so by the reduced mass the stretch of a bond to one of its atoms is too low, by up to about half where that atom is much the lighter. The layer is held still too, so the stretch of a heavy atom's bond to one of its light atoms can be several times too low. The layer serves as the surface. Its atoms stay near their places in the lowest arrangement found in which all touch the slab, and none of the slab's moves by over about 1.8 Å. Each energy is taken against that layer alone. Whatever the equation names is added to the whole layer. Whether such a layer would form, or last at a process's temperature, isn't tested here. Each reactant and product is at its lowest found, in a cell of its own with the whole layer.", "the_layer_alone_in_rev-vdW-DF2": {"copies_by_their_bonds": {"Si to 1 Co and 1 Si": 10, "Si to 1 Co and 2 Si": 2, "Si to 2 Co and 2 Si": 2, "Si to 2 Co and 3 Si": 2, "Si to 2 Co and 1 Si": 1, "Si to 1 Co": 1}, "contacts_of_bonding_length_between_copies": {"Si–Si": 27}}, "search": "The learned potential PET-MAD began 18 scans and 40 guesses with the bonds half made, and refined the lowest. DFT tried 3 of its lowest paths, and a lower one may exist. Moves between sites are taken to be faster than the step.", "known_errors": ["Against 15 barriers of small molecules on Ru, Rh, Ir and NiAl, derived from measurements (three are those of functionals that match molecular beams, one of them RPBE), the mean absolute error was 0.41 eV (46% of the mean size) in rev-vdW-DF2, 0.50 (55%) in r²SCAN+rVV10, 0.35 (39%) in optB88-vdW and 0.16 (18%) in RPBE. On average rev-vdW-DF2 put the 7 from the gas 0.56 eV (77%) too low, the 5 splittings on the surface 0.29 eV (31%) too low and the 3 recombinations 0.28 eV (22%) too high. In rev-vdW-DF2, 29 differences between them of over 0.2 eV (0.87 on average) were 58% off, and 86% had the right sign. So rev-vdW-DF2 missed our pass mark (0.2 eV and 25%, with differences under 50% off and 85% right in sign). RPBE met it. Trends between faces are barely tested. No measured case had a halogen, a precursor or a large ligand, or was on Mo or a silicide.", "In all 26 whole reactions that were checked against tabulated enthalpies (of metal halides, carbonyls and RuO₄), all four methods put the way from the gaseous precursor to the film too far uphill, by a mean 1.6 to 1.9 eV a molecule (47% to 57% of the mean size). Their spread doesn't show this error, and how it's shared among the steps is unknown.", "That check is of clean faces. Among spectators only two values were checked, water's binding among O on Ru and CO's barrier to burning among O on Rh (with 0.44 of a layer, against the measured 0.5), and the mean absolute error was 0.18 eV (20% of the mean size) in rev-vdW-DF2, 0.33 (37%) in r²SCAN+rVV10, 0.18 (21%) in optB88-vdW and 0.27 (30%) in RPBE. These are too few for a pass.", "A lower arrangement may exist. A fragment that is no step's reactant has seldom had such a start.", "Of 161 random states and tops on covered faces, a search twice as long from another seed found one lower by over 0.1 eV for 29 (18%), by 1.12 eV at most, and only a higher one for 25. It found one for 1 of the 2 that had none.", "In 14 random cases with no spin in the narrower cells, VASP's r²SCAN+rVV10 gave the saddles' heights over their two ends within 0.008 eV of this program's on average (1.0% of their mean size), and 0.04 eV at worst."], "outcome": "The top is a saddle that was converged on DFT's forces, with a negative curvature along its mode. DFT relaxations from its two sides gave the structures before and after it. Those could stop at 0.05 eV/Å, so either may be a shelf and no true minimum.", "top_above_the_reactants_eV": {"covered": {"rev-vdW-DF2": 0.05, "r²SCAN+rVV10": 0.02, "optB88-vdW": -0.06, "RPBE": -0.18, "range": "0.23 eV, of values near zero (0.11 eV without RPBE)"}, "clean": {"rev-vdW-DF2": 0.8, "r²SCAN+rVV10": 0.92, "optB88-vdW": 0.79, "RPBE": 0.74}}, "top_above_the_products_eV": {"covered": {"rev-vdW-DF2": 1.28, "r²SCAN+rVV10": 1.3, "optB88-vdW": 1.22, "RPBE": 1.05, "range": "0.25 eV, 21% of their mean size (0.08 eV without RPBE)"}, "clean": {"rev-vdW-DF2": 0.01, "r²SCAN+rVV10": 0.01, "optB88-vdW": 0.01, "RPBE": 0.01}}, "reaction_energy_eV": {"covered": {"rev-vdW-DF2": -1.23, "r²SCAN+rVV10": -1.28, "optB88-vdW": -1.28, "RPBE": -1.22, "range": "0.06 eV, 5% of their mean size (0.05 eV without RPBE)", "signs": "agree"}, "clean": {"rev-vdW-DF2": 0.78, "r²SCAN+rVV10": 0.9, "optB88-vdW": 0.78, "RPBE": 0.73}}, "rise_of_the_top_from_the_clean_face_eV": {"rev-vdW-DF2": -1.25, "optB88-vdW": -1.27, "RPBE": -1.29, "range": "0.04 eV, 3% of their mean size (0.02 eV without RPBE)", "signs": "agree"}, "rates": {"about": "By transition-state theory, at kT/h over the highest in free energy of the top and the two sides, with no tunnelling, diffusion or count of equivalent paths. Where two fragments meet, a constant is per site, and is to be multiplied by both coverages. The adsorbate's atoms vibrate harmonically on a rigid slab, with imaginary modes and those under 50 cm⁻¹ raised to that, which understates the entropy of what is loosely bound. They leave out the layer's own vibrations and the entropy of its arrangements.", "°C": [200, 300, 400], "forward": {"rev-vdW-DF2_zero_point_change_to_the_top_eV": -0.01, "rev-vdW-DF2_prefactor_over_the_top_at_300_°C_per_s": "2.5e+12", "log10_rate_constant_per_s": {"rev-vdW-DF2": [11.9, 12.0, 12.1], "r²SCAN+rVV10": [12.2, 12.3, 12.3], "optB88-vdW": [13.0, 13.0, 12.9], "RPBE": [13.0, 13.1, 13.1], "range": [1.1, 1.1, 1.0], "range_without_RPBE": [1.1, 1.0, 0.8]}}, "backward": {"rev-vdW-DF2_zero_point_change_to_the_top_eV": -0.01, "rev-vdW-DF2_prefactor_over_the_top_at_300_°C_per_s": "2.4e+12", "log10_rate_constant_per_s": {"rev-vdW-DF2": [-1.2, 1.2, 2.9], "r²SCAN+rVV10": [-1.4, 1.0, 2.7], "optB88-vdW": [-0.7, 1.7, 3.3], "RPBE": [0.0, 2.3, 4.0], "range": [1.4, 1.3, 1.3], "range_without_RPBE": [0.7, 0.7, 0.6]}}}, "in_rev-vdW-DF2": {"apart": {"CoCl*": "Co to 1 Co and 6 Si; Cl to 1 Si", "Co*": "Co to 2 Co and 6 Si", "Cl*": "Cl to 1 Si"}, "along_the_path": {"before": {"eV_against_the_top_on_the_structures_mesh": -0.04, "parting_Co1–Cl2_Å": 2.44, "bonded": "Co to 5 Si; Cl to 1 Si"}, "top": {"eV_against_the_top_on_the_structures_mesh": 0.0, "parting_Co1–Cl2_Å": 2.86, "bonded": "Co to 5 Si; Cl to 1 Si"}, "after": {"eV_against_the_top_on_the_structures_mesh": -0.18, "parting_Co1–Cl2_Å": 3.79, "bonded": "Co to 5 Si; Cl to 1 Si"}}, "at_the_top": {"bonds_to_the_slab_Å": {"Co1–Si(l)": [2.11, 2.24, 2.26, 2.28, 2.35], "Cl2–Si(l)": [2.16]}, "bader_charge_e": -1.26, "bader_charges_e": {"Co1": -0.57, "Cl2": -0.69}, "work_function_eV": {"the_layer_alone": 4.58, "with_it": 4.79}, "wavenumbers_cm-1": "47i 68 197 227 260 277", "structure_Å": "Co1 0.00 0.00 2.73; Cl2 -1.77 0.51 4.92; Si(l) -0.99 -0.71 1.00; Si(l) 0.28 2.15 2.16; Si(l) 2.15 -0.19 2.06; Si(l) 0.46 -2.20 2.38; Si(l) -2.29 0.49 2.83"}}, "notes": ["Where a top lies below the reactants or the products, the barrier is only the rise to the higher of those."], "doubts": ["Some of these results are doubtful; see the notes after them."], "notes_on_the_results": {"doubts": ["CoCl* on the clean face has a moment, but r²SCAN+rVV10 would make the whole slab a magnet. So that method ran without spin, and its energy includes rev-vdW-DF2's change with spin, of -0.07 eV.", "Co* moves distant atoms of the slab or the layer by up to 0.74 Å, so its energy may include a change of the face itself.", "Co* on the clean face has a moment, but r²SCAN+rVV10 would make the whole slab a magnet. So that method ran without spin, and its energy includes rev-vdW-DF2's change with spin, of -0.08 eV.", "Cl* moves an atom of the slab or the layer by 1.03 Å, so it doesn't simply lie on the face as that was cut.", "The top moves an atom of the slab or the layer by 1.23 Å, so it doesn't simply lie on the face as that was cut.", "The clean face's top has a moment, but r²SCAN+rVV10 would make the whole slab a magnet. So that method ran without spin, and its energy includes rev-vdW-DF2's change with spin, of -0.11 eV."]}, "run_times": ["a search for a fragment's layers with the learned potential PET-MAD (120 atoms): 4,148 s on 16 vCPUs (AMD EPYC).", "anneals by molecular dynamics, and relaxations with a learned potential, and not DFT (114 atoms): 152 s on one shared H100.", "relaxations with a learned potential, and not DFT (114 atoms): 2 s on one shared H100.", "rev-vdW-DF2 relaxation of a slab in our DFT code, 5 runs (114 atoms): 94 to 194 s each on 16 vCPUs (AMD EPYC, Intel Xeon).", "rev-vdW-DF2 single point on a slab in our DFT code, with a search for lower electronic states, 4 runs (114 to 116 atoms): 40 to 974 s each on 16 vCPUs (AMD EPYC, Intel Xeon).", "a search for a fragment's poses with the learned potential PET-MAD (116 atoms): 356 s on 16 vCPUs (AMD EPYC).", "a search for a step's saddles with the learned potential PET-MAD (116 atoms): 954 s on 16 vCPUs (Intel Xeon).", "rev-vdW-DF2 search for a saddle and its ends in our DFT code, with the learned potential PET-MAD choosing the steps (116 atoms): 1,448 s on 16 vCPUs (Intel Xeon).", "r²SCAN+rVV10 single point on a slab in our DFT code, with a search for lower electronic states, 2 runs (114 to 116 atoms): 234 to 251 s each on 16 vCPUs (Intel Xeon).", "optB88-vdW single point on a slab in our DFT code, with a search for lower electronic states, 2 runs (114 to 116 atoms): 44 to 145 s each on 16 vCPUs (AMD EPYC, Intel Xeon).", "RPBE single point on a slab in our DFT code, with a search for lower electronic states, 2 runs (114 to 116 atoms): 92 to 122 s each on 16 vCPUs (Intel Xeon).", "rev-vdW-DF2 force constants of an adsorbate by finite differences in our DFT code (116 atoms): 205 s on 16 vCPUs (AMD EPYC)."]}